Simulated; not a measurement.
{"formula": "Mg2Ni2Ga", "space_group": "Immm", "property": "relaxed structure and formation energy", "method": {"name": "r²SCAN", "program": "dft", "known_error": "On alloys and other crystals with few anions or none in our tests, it missed measured formation enthalpies by 0.05 eV per atom and volumes by 1.5% on average. Its competing phases and elements may have used any of our builds. Put on one zero, their energies agreed within 0.13 meV per atom in nine of ten, but about one magnetic run in fifty ended in another state."}, "notes": ["A learned potential took the relaxation's first steps, and DFT finished it. No distortion of lower symmetry was looked for, except any that an order of spins or orbitals brings, so the crystal may be unstable against one.", "The hull is built from a list of measured and predicted phases of these elements, in the same method. Most of those were relaxed by a learned potential and then loosely by DFT, which in a few left the potential's cell as it was.", "In our tests the cohesive energies of 22 transition metals missed by 0.4 eV per atom on average, and a compound carries its elements' errors in proportion.", "The states at the Fermi level are averaged over about 0.1 eV.", "The formation energy is relative to hcp Mg, ferromagnetic fcc Ni and α-Ga."], "structure": {"cell": {"a": 3.844, "b": 5.081, "c": 7.724}, "sites": [["Mg", "4i", 0, 0, 0.3033], ["Ni", "4g", 0, 0.2646, 0], ["Ga", "2b", 0, 0.5, 0.5]], "relaxed_in": "r²SCAN", "before_relaxation": {"source": "a guess, made by putting other elements into a known structure and scaling its cell", "space_group": "Immm", "cell": {"a": 3.947, "b": 5.42, "c": 7.471}, "sites": [["Mg", "4i", 0, 0, 0.3065], ["Ni", "4g", 0, 0.2591, 0], ["Ga", "2b", 0, 0.5, 0.5]]}}, "values": {"formation_energy_eV_per_atom": -0.278, "energy_above_hull_meV_per_atom": 49, "cohesive_energy_eV_per_atom": 3.39, "band_gap_eV": 0.0, "states_at_fermi_level_per_eV_per_atom": 0.44, "unenhanced_sommerfeld_coefficient_mJ_per_K2_per_mol_of_atoms": 1.04, "density_g_per_cm3": 5.19, "volume_Å3_per_atom": 15.08, "magnetic_order": "none", "dimensions_of_bonding": 3, "is_polar": false, "nearest_neighbours_Å": {"Ni–Ga": 2.35, "Mg–Ni": 2.7}, "neighbours": {"Mg": "6 Ni (2 at 2.70 and 4 at 2.73 Å), 4 Ga (2 at 2.96 and 2 at 3.03 Å) and 5 Mg (1 at 3.04 and 4 at 3.29 Å)", "Ni": "2 Ga at 2.35 Å, 2 Ni at 2.39 and 2.69 Å and 6 Mg (2 at 2.70 and 4 at 2.73 Å)", "Ga": "4 Ni at 2.35 Å and 8 Mg (4 at 2.96 and 4 at 3.03 Å) [distorted icosahedron]"}, "shortest_distances_of_other_pairs_Å": {"Ga–Ga": 3.84}, "lowest_mixture_of_other_formulas": [{"formula": "Mg3Ni2Ga", "space_group": "Fd-3m", "share_of_atoms": 0.4, "formation_energy_eV_per_atom": -0.298}, {"formula": "Mg4Ni5Ga3", "space_group": "Amm2", "share_of_atoms": 0.4, "formation_energy_eV_per_atom": -0.355, "structure_is_from": "our own calculations"}, {"formula": "Mg2Ni3Ga", "space_group": "R-3m", "share_of_atoms": 0.2, "formation_energy_eV_per_atom": -0.326, "structure_is_from": "OQMD"}], "energy_above_that_mixture_meV_per_atom": 49}, "notes_on_the_results": {"notes": ["Another structure of this formula, one from Alexandria in space group C2/c, lies 3 meV per atom above the crystal, which counts as a tie, and has nearly the same volume.", "No lower state came from starting with parallel spins."]}, "run_times": {"relaxation_and_ground_state": ["The learned potential PET-OMat, first guess at the structure, which DFT may not use (5 atoms): 9 s on 4 vCPUs (AMD EPYC).", "r²SCAN single point, 5 runs (5 atoms): from 9 s (144 k-points, spin-polarised) to 20 s (576 k-points, light settings) on 4 vCPUs (Intel Xeon), summing to 65 s.", "r²SCAN relaxation (5 atoms, 576 k-points, 5 steps): 17 s on 4 vCPUs (Intel Xeon).", "r²SCAN single point with band energies (5 atoms, 576 k-points, bands at 514 k-points): 16 s on 4 vCPUs (Intel Xeon).", "Together these used 7.1 vCPU-minutes."]}}